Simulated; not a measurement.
{"formula": "Na2Cu4S3", "space_group": "C2/m", "property": "point defect", "of": {"defect": "interstitial H"}, "method": {"name": "DD-RSH-CAM supercell at one k-point, with the atoms held where r²SCAN left them after a search in PBEsol, and corrected for its size", "program": "VASP 6.6.1, with our DFT code for the band gap and the permittivities, our DFT code for the step to the valence-band top, and pydefect 0.10.1 for the correction", "known_error": "Hydrogen's levels were 0.13 eV from measured ones on average in eight semiconductors. Any check of this hybrid's levels against measurement, here or in the notes, used r²SCAN's step from the supercell's highest filled level to the valence-band top. None was repeated with the hybrid's own step, which is used here. That step is calculated in our DFT code, and is taken to be the same in VASP."}, "notes": ["Only its likeliest places were calculated, so a lower one may have been missed. Only the nearest neighbours are listed, so longer bonds may be left out.", "The remaining notes are on the crystal's structure and ground state.", "r²SCAN puts Cu's and Ag's filled d levels too high, so such a compound's gap is typically 0.6 to 1.1 eV too narrow, and can close."], "caution": "Some of these results are doubtful; see the notes after them.", "values": {"host_band_gap_eV": 1.17, "stable_charges": [1, -1], "transition_levels": [{"charges": "+1/-1", "above_valence_band_eV": 0.51, "below_conduction_band_eV": 0.66}]}, "structure": {"cell": {"a": 15.959, "b": 3.798, "c": 10.198, "beta": 107.92}, "sites": [["Na", "4i", 0.1688, 0, 0.3423], ["Na", "4i", 0.3122, 0, 0.1573], ["Cu", "4i", 0.0896, 0, 0.0079], ["Cu", "4i", 0.0863, 0, 0.5869], ["Cu", "4i", 0.475, 0, 0.8676], ["Cu", "4i", 0.4843, 0, 0.6178], ["S", "4i", 0.0282, 0, 0.7722], ["S", "4i", 0.3355, 0, 0.8859], ["S", "4i", 0.3509, 0, 0.4554]], "relaxed_in": "r²SCAN", "starting_structure": "a measured one from the Crystallography Open Database"}, "ground_state": {"method": "r²SCAN", "program": "our DFT code", "energy_above_hull_meV_per_atom": 19, "magnetic_order": "none"}, "notes_on_the_results": {"notes": ["Those differ slightly, which adds to the error of any difference between the runs, and can by itself fail a check.", "Charges from +1 to −1 were calculated, in a supercell of 54 atoms whose images lie 9.8 Å apart. There, at one mean-value k-point, away from Γ, VASP relaxed twelve defect structures with PBEsol, and then, with r²SCAN, the best at each charge that the defect held. A relaxation stops, often at its first step in the second functional, once it is predicted to gain under 4 meV more in the first or 8 meV in the second, and that gain is counted. One that runs out of steps may have up to 50 meV left. The size correction (after Kumagai and Oba) uses a static permittivity of 10.3 to 16.0 by axis, from our DFT code's perturbation theory with r²SCAN. That functional gives this crystal a direct gap of only 0.13 eV, so the permittivity is a rough one, from a coarse k-mesh that avoids the points of high symmetry.", "VASP then ran DD-RSH-CAM on two of the defect's structures and on the perfect cell, with the atoms held. Those are the states that were stable in r²SCAN or might become so, and the hybrid hasn't tested any other charge. The valence-band top is the perfect cell's highest level, moved by DD-RSH-CAM's own step from its k-point to the true top, and the gap of 1.2 eV is DD-RSH-CAM's by our DFT code. The step from the perfect cell's highest filled level to the valence-band top is 0.19 eV, by two DD-RSH-CAM runs in our DFT code on r²SCAN's structures: the perfect supercell at its one k-point, and the crystal's own cell on a k-mesh. Having only one k-point shifts that level, usually downwards through the exact exchange, and counting the step from it cancels that error. DD-RSH-CAM's share of exact exchange falls from 100% at short range to 11% at long range, which is the inverse of the crystal's electronic permittivity, and is half way between at 0.4 Å. In our tests DD-RSH-CAM gives Cu₂O its measured gap, but makes those of CuCl, CuBr and CuI 0.5 to 0.8 eV too wide.", "As the Fermi level rises through the gap, the defect's charge goes from +1 to −1. (+1/−1) lies 0.51 eV above the valence-band top and 0.66 eV below the conduction-band bottom. It takes more than one electron at once (negative U), and there the charge 0 lies 0.48 eV higher by a hydrogen-like estimate.", "Counting from the valence-band top, the study from r²SCAN's energies, in HSE06's gap of 0.8 eV, has (+1/−1) at 0.22 eV. That puts (+1/−1) 0.55 eV below HSE06's conduction-band bottom.", "At a charge of +1, it has 1 S at 1.38 Å. At a charge of −1, it has 4 Cu at 1.66 to 1.74 Å."]}, "run_times": {"this_property": ["Our DFT code, r²SCAN DFPT permittivity and Born charges with their ground state (18 atoms, 120 k-points, further k-points of its own for the field's response): 3.0 min on 16 vCPUs (AMD EPYC).", "Our DFT code, RPA@r²SCAN dielectric matrix at one q-point with its ground state (18 atoms, 3 k-points, 1,227 empty bands, 150 eV screening cutoff): 23 s on 16 vCPUs (AMD EPYC).", "Our DFT code, DD-RSH-CAM single point (18 atoms, 60 k-points): 3.9 min on 16 vCPUs (AMD EPYC).", "Our DFT code, r²SCAN single point (18 atoms, 36 k-points): 15 s on 4 vCPUs (AMD EPYC).", "Our DFT code, HSE06 single point, 2 runs (18 atoms, 60 k-points): 3.0 to 3.8 min each on 16 vCPUs (AMD EPYC).", "Our DFT code, HSE06 single point with band energies (18 atoms, 60 k-points, bands at 5 k-points): 6.9 min on 16 vCPUs (AMD EPYC).", "Our DFT code, r²SCAN single point with band energies (18 atoms, 60 k-points, bands at 4 k-points): 18 s on 4 vCPUs (AMD EPYC).", "Our DFT code, r²SCAN DFPT permittivity and Born charges with their ground state (18 atoms, 36 k-points): 5.8 min on 16 vCPUs (AMD EPYC).", "Our DFT code, r²SCAN DFPT Γ-point phonons with their ground state (18 atoms, 36 k-points): 30 min on 16 vCPUs (AMD EPYC).", "pydefect, finite-size charge corrections, 14 runs: 2 to 3 s each on 4 vCPUs (AMD EPYC), summing to 37 s.", "Our DFT code, DD-RSH-CAM single point of the perfect supercell for the step to the valence-band top (54 atoms, 1 k-point): 16 s on 16 vCPUs (Intel Xeon).", "Our DFT code, DD-RSH-CAM single point with band edges for the step to the valence-band top (18 atoms, 84 k-points): 44 s on 16 vCPUs (Intel Xeon).", "Its runs, timed or not, include those on the perfect crystal, and the semilocal search for the defect's structures."]}}